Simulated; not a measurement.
{"formula": "Rb2LiLuBr6", "space_group": "Fm-3m", "property": "band gap under pressure", "method": {"name": "r²SCAN+rVV10, from cells of slightly less and more volume with the shape and atoms relaxed, at 0 K", "program": "dft", "known_error": "In our tests of r²SCAN on nine mostly stiff crystals without moments, the gap's dE/d ln V was on average 1.0 eV from the measured one and its dE/dP 7 meV per GPa, though a soft crystal's error per GPa can be many times that."}, "notes": ["The remaining notes are on the crystal's structure and ground state.", "The gap of a halide in r²SCAN+rVV10 is typically 25 to 35% too narrow, by our tests."], "values": {"gap_slope_with_pressure_meV_per_GPa": -48.4, "gap_slope_with_log_volume_eV": 1.12, "least_direct_gap_slope_with_log_volume_eV": 1.12, "hydrostatic_bulk_modulus_GPa": 23.2}, "structure": {"cell": {"a": 10.766}, "sites": [["Rb", "8c", 0.25, 0.25, 0.25], ["Li", "4a", 0, 0, 0], ["Lu", "4b", 0.5, 0.5, 0.5], ["Br", "24e", 0.2483, 0, 0]], "relaxed_in": "r²SCAN+rVV10", "starting_structure": "a calculated one from the Alexandria database"}, "ground_state": {"method": "r²SCAN+rVV10", "program": "dft", "energy_above_hull_meV_per_atom": 0, "band_gap_eV": 4.86, "magnetic_order": "none"}, "notes_on_the_results": {"notes": ["With 2% less and more volume (steps of 0.02 in ln V), and the shape and atoms relaxed, the pressure changes by +0.49 and −0.44 GPa, which is a bulk modulus of 23.2 GPa.", "The r²SCAN+rVV10 gap changes by −23 meV when squeezed and by +22 meV when stretched, so dE/d ln V is 1.12 eV and dE/dP is −48.4 meV per GPa.", "The gap stays direct, so the least direct gap has nearly the same slope."]}, "run_times": {"this_property": ["r²SCAN+rVV10 relaxation in a fixed cell, 3 runs (10 atoms, 5×5×5 k-mesh): from 4 s (1 step) to 5 s (3 steps) on 16 vCPUs (AMD EPYC), summing to 13 s.", "r²SCAN+rVV10 single point with band energies, 3 runs (10 atoms, 3×3×3 k-mesh, bands at 8 k-points): 4 to 5 s each on 4 vCPUs (AMD EPYC), summing to 13 s.", "Together these used 4.3 vCPU-minutes."]}}